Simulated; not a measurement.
{"step": "MoCl4* + Si* → MoCl3* + SiCl*", "face": "Mo₅Si₃(110)", "about": "Part of a network of reactions for the thermal atomic layer deposition of Mo5Si3 on itself. The slab was cut from the crystal at rev-vdW-DF2's lattice (a = 9.661, c = 4.905 Å), and is 6.8 Å thick, with its lowest 39% of atoms held and Si outermost. In rev-vdW-DF2 it had the lowest surface energy of 18 endings of 3 low-index faces that aren't polar, each in its smallest cell, at chemical potentials midway between those of the film's equilibria with its two neighbouring solids. In rev-vdW-DF2's tests of this slab with Cl, CO and an adatom, a finer k-mesh than the energies' moved an energy of adsorption by up to 0.01 eV (0.7%), a wider cell (where the site was the same) by 0.010 eV (0.5%), and more held layers by 0.11 eV (5.8%), where the percentages are of those energies' mean size.", "method": "Plane-wave PAW DFT in our DFT code. rev-vdW-DF2 made the structures and vibrations, from starts that learned potentials proposed, and r²SCAN+rVV10, optB88-vdW and RPBE are single points on those structures. optB88-vdW is close kin to rev-vdW-DF2, so their agreement shows little, and RPBE has no dispersion, so it binds large fragments too weakly. A star marks what is adsorbed. Each fragment is alone in its cell on a clean face, where a film that grows is crowded and rough. Energies are electronic, with no zero-point energy unless they say so. The slab is Mo30Si24, with its lowest 21 atoms held, in a cell of 1.01 nm² by 22.5 Å, with a dipole correction. Its k-mesh is 2×2 shifted for structures and 3×3 for energies, which are extrapolated from a Gaussian smearing of 0.2 eV. Each energy had a search for lower electronic states. rev-vdW-DF2's also tested for a magnet, and the other methods have spin only where it found one. Wavenumbers are with the slab held still, so by the reduced mass the stretch of a bond to one of its atoms is too low, by up to about half where that atom is much the lighter. Reactants and products are each at their lowest found, and apart, from runs that aren't among those timed here. For a metal complex that any cycle doses, a whole silane, H2, O2, O3 and N2O, that is only among the forms in which it lands from the gas. Atoms count as bonded within 1.22 times the sum of their covalent radii plus 0.1 Å, and hollows of different stacking aren't told apart.", "search": "The learned potential PET-MAD began 18 scans and 40 guesses with the bonds half made, and refined the lowest, which it also tried at 24 other places. Another learned potential climbed from 32 copies of the lowest tops. A second search began from a low pose of MoCl4* that DFT had relaxed. DFT tried 1 of the lowest paths, and a lower one may exist. Moves between sites and conformers are taken to be faster than the step. One calculator jumped between all these structures, which is the likely cause of any warning on its trajectory's energy.", "known_errors": ["Against 15 barriers of small molecules on Ru, Rh, Ir and NiAl, derived from measurements (three are those of functionals that match molecular beams, one of them RPBE), the mean absolute error was 0.41 eV (46% of the mean size) in rev-vdW-DF2, 0.50 (55%) in r²SCAN+rVV10, 0.35 (39%) in optB88-vdW and 0.16 (18%) in RPBE. On average rev-vdW-DF2 put the 7 from the gas 0.56 eV (77%) too low, the 5 splittings on the surface 0.29 eV (31%) too low and the 3 recombinations 0.28 eV (22%) too high. In rev-vdW-DF2, 29 differences between them of over 0.2 eV (0.87 on average) were 58% off, and 86% had the right sign. So rev-vdW-DF2 missed our pass mark (0.2 eV and 25%, with differences under 50% off and 85% right in sign). RPBE met it. Trends between faces are barely tested. No measured case had a halogen, a precursor or a large ligand, or was on Mo or a silicide.", "In all 26 whole reactions that were checked against tabulated enthalpies (of metal halides, carbonyls and RuO₄), all four methods put the way from the gaseous precursor to the film too far uphill, by a mean 1.6 to 1.9 eV a molecule (47% to 57% of the mean size). Their spread doesn't show this error, and how it's shared among the steps is unknown.", "A random 162 steps were searched again on PET-MAD alone, about three times as hard and from another seed. In rev-vdW-DF2 its top was over 0.1 eV lower (about 14% of a typical barrier) in 24, and that much higher in 11. Only 10 of the lower ones were converged saddles that lead to the products, and those were at most 0.5 eV lower.", "As a test of the program alone, VASP made r²SCAN+rVV10 single points on the same structures for 1099 steps of smaller fragments without spin. Its barriers differed from our DFT code's by a mean 0.004 eV (0.6% of their mean size), and by at most 0.03."], "outcome": "The top is a saddle that was converged on DFT's forces, with a negative curvature along its mode. DFT relaxations from its two sides gave the structures before and after it. Those could stop at 0.05 eV/Å, so either may be a shelf and no true minimum.", "top_above_the_reactants_eV": {"rev-vdW-DF2": 0.79, "r²SCAN+rVV10": 0.94, "optB88-vdW": 0.62, "RPBE": 0.74, "range": "0.32 eV, 41% of their mean size (0.32 eV without RPBE)"}, "reaction_energy_eV": {"rev-vdW-DF2": -1.21, "r²SCAN+rVV10": -1.28, "optB88-vdW": -1.3, "RPBE": -1.35, "range": "0.14 eV, 11% of their mean size (0.09 eV without RPBE)", "signs": "agree"}, "rates": {"about": "By transition-state theory, at kT/h over the highest in free energy of the top and the two sides, with no tunnelling, diffusion or count of equivalent paths. Where two fragments meet, a constant is per site, and is to be multiplied by both coverages. The adsorbate's atoms vibrate harmonically on a rigid slab, with imaginary modes and those under 50 cm⁻¹ raised to that, which understates the entropy of what is loosely bound.", "°C": [200, 300, 400], "forward": {"rev-vdW-DF2_zero_point_change_to_the_top_eV": -0.02, "rev-vdW-DF2_prefactor_over_the_top_at_300_°C_per_s": "1.7e+13", "log10_rate_constant_per_s": {"rev-vdW-DF2": [5.0, 6.5, 7.5], "r²SCAN+rVV10": [3.4, 5.1, 6.4], "optB88-vdW": [6.8, 7.9, 8.7], "RPBE": [5.5, 6.9, 7.9], "range": [3.4, 2.8, 2.3], "range_without_RPBE": [3.4, 2.8, 2.3]}}, "backward": {"rev-vdW-DF2_zero_point_change_to_the_top_eV": -0.03, "rev-vdW-DF2_prefactor_over_the_top_at_300_°C_per_s": "4.8e+12", "log10_rate_constant_per_s": {"rev-vdW-DF2": [-8.4, -4.7, -2.1], "r²SCAN+rVV10": [-10.7, -6.6, -3.7], "optB88-vdW": [-7.5, -4.0, -1.5], "RPBE": [-9.3, -5.4, -2.7], "range": [3.2, 2.6, 2.2], "range_without_RPBE": [3.2, 2.6, 2.2]}}}, "in_rev-vdW-DF2": {"apart": {"MoCl4*": "Mo to 3 Mo and 3 Si; Cl to 1 Si; Cl to 2 Mo (×2)", "Si*": "Si to 3 Mo and 3 Si", "MoCl3*": "Mo to 3 Mo and 3 Si; Cl to 2 Mo (×2)", "SiCl*": "Si to 2 Mo and 1 Si"}, "along_the_path": {"before": {"eV_against_the_top_on_the_structures_mesh": -0.13, "parting_Mo1–Cl3_Å": 2.32, "forming_Cl3–Si6_Å": 3.53, "bonded": "Mo to 1 Mo and 2 Si; Cl to 2 Mo; Si to 2 Mo and 1 Si"}, "top": {"eV_against_the_top_on_the_structures_mesh": 0.0, "parting_Mo1–Cl3_Å": 2.6, "forming_Cl3–Si6_Å": 2.46, "bonded": "Mo to 1 Mo and 2 Si; Cl to 2 Mo; Si to 2 Mo and 1 Si"}, "after": {"eV_against_the_top_on_the_structures_mesh": -0.69, "parting_Mo1–Cl3_Å": 5.34, "forming_Cl3–Si6_Å": 2.05, "bonded": "Mo to 1 Mo and 2 Si; Cl to 1 Mo; Si to 2 Mo and 1 Si"}}, "at_the_top": {"bonds_to_the_slab_Å": {"Mo1–Si(s)": [2.41, 2.46], "Mo1–Mo(s)": [2.83], "Cl4–Mo(s)": [2.57, 2.64], "Si6–Mo(s)": [2.43, 2.64], "Si6–Si(s)": [2.45]}, "own_bonds_Å": {"Mo1–Cl2": 2.34, "Mo1–Cl3": 2.6, "Mo1–Cl4": 2.51, "Mo1–Cl5": 2.33, "Cl3–Si6": 2.46}, "bader_charge_e": -0.88, "bader_charges_e": {"Mo1": 0.99, "Cl2": -0.51, "Cl3": -0.55, "Cl4": -0.55, "Cl5": -0.51, "Si6": 0.26}, "work_function_eV": {"clean": 4.92, "with_it": 5.36}, "d_band_centre_of_the_bonded_atoms_when_clean_eV": -0.32, "largest_move_of_a_slab_atom_Å": 0.21, "wavenumbers_cm-1": "38i 55 58 68 88 97 119 132 142 159 192 201 204 220 247 302 320 356", "structure_Å": "Mo1 0.00 0.00 1.78; Cl2 -1.44 1.72 2.45; Cl3 -1.88 -1.62 2.53; Cl4 1.81 1.70 1.38; Cl5 1.57 -1.42 2.76; Si6 -3.73 -2.00 0.94; Mo(s) 0.86 0.76 -0.81; Si(s) 0.24 -1.69 0.01; Si(s) -1.56 0.01 -0.06; Mo(s) 2.65 2.69 -0.91; Si(s) -2.80 -3.35 -0.87; Mo(s) -3.79 -0.52 -0.99; Mo(s) -5.61 -2.60 -0.81"}}, "doubts": ["Some of these results are doubtful; see the notes after them."], "notes_on_the_results": {"doubts": ["MoCl4* is 0.79 eV higher in rev-vdW-DF2 in the lowest pose found with no bond past the usual limit."]}, "run_times": ["a search for a fragment's poses with the learned potential PET-MAD (59 atoms): 759 s on 16 vCPUs (AMD EPYC).", "a search for a step's saddles with the learned potential PET-MAD, 2 runs (60 atoms): 1,204 to 1,306 s each on 16 vCPUs (AMD EPYC, Intel Xeon).", "rev-vdW-DF2 search for a saddle and its ends in our DFT code, with the learned potential PET-MAD choosing the steps, 2 runs (60 atoms): 597 to 949 s each on 16 vCPUs (AMD EPYC, Intel Xeon).", "rev-vdW-DF2 relaxation of a slab in our DFT code (54 atoms): 20 s on 16 vCPUs (AMD EPYC).", "rev-vdW-DF2 single point on a slab in our DFT code, with a search for lower electronic states, 3 runs (54 to 60 atoms): 14 to 130 s each on 16 vCPUs (AMD EPYC, Intel Xeon).", "r²SCAN+rVV10 single point on a slab in our DFT code, with a search for lower electronic states, 2 runs (54 to 60 atoms): 103 to 105 s each on 16 vCPUs (AMD EPYC, Intel Xeon).", "optB88-vdW single point on a slab in our DFT code, with a search for lower electronic states, 2 runs (54 to 60 atoms): 19 to 91 s each on 16 vCPUs (AMD EPYC, Intel Xeon).", "RPBE single point on a slab in our DFT code, with a search for lower electronic states, 2 runs (54 to 60 atoms): 16 to 25 s each on 16 vCPUs (AMD EPYC).", "searches for saddles and their ends with a learned potential, and not DFT (60 atoms): 21 s on one shared H100.", "rev-vdW-DF2 force constants of an adsorbate by finite differences in our DFT code (60 atoms): 441 s on 16 vCPUs (AMD EPYC)."]}